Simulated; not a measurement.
{"formula": "Ag2MgGeO4", "space_group": "I-4", "property": "point defect", "of": {"defect": "Ge on Mg's site"}, "method": {"name": "HSE06 supercell at one k-point, with the atoms held where r²SCAN left them after a search in PBEsol, and corrected for its size", "program": "VASP 6.6.1, with our DFT code for the band gap and the permittivities, and pydefect 0.10.1 for the correction", "known_error": "This sort of defect wasn't checked systematically, but donors' levels deeper than 0.1 eV were 0.3 eV from measured ones on average, and anion vacancies' 0.5 eV."}, "notes": ["Charges from +2 to 0 were calculated, in a supercell of 64 atoms whose images lie 10.1 Å apart. There, at one mean-value k-point, away from Γ, VASP relaxed nine defect structures with PBEsol, and then, with r²SCAN, the best at each charge that the defect held. A relaxation stops, often at its first step in the second functional, once it is predicted to gain under 4 meV more in the first or 8 meV in the second, and that gain is counted. One that runs out of steps may have up to 50 meV left. The size correction (after Kumagai and Oba) uses a static permittivity of 8.4 to 12.4 by axis.", "Only the nearest neighbours are listed, so longer bonds may be left out.", "A shallow level's depth isn't the hybrid's own, since the model takes its mass and permittivity from the study in r²SCAN.", "The remaining notes are on the crystal's structure and ground state.", "r²SCAN puts Cu's and Ag's filled d levels too high, so such a compound's gap is typically 0.8 to 1.5 eV too narrow, and can close."], "caution": "Some of these results are doubtful; see the notes after them.", "structure": {"cell": {"a": 5.054, "c": 8.599}, "sites": [["Ag", "2a", 0, 0, 0], ["Ag", "2c", 0, 0.5, 0.25], ["Mg", "2b", 0, 0, 0.5], ["Ge", "2d", 0, 0.5, 0.75], ["O", "8g", 0.1624, 0.2665, 0.6324]], "relaxed_in": "r²SCAN", "starting_structure": "a calculated one from the Alexandria database"}, "values": {"host_band_gap_eV": 1.98, "stable_charges": [2, 1, 0], "further_charges_may_be_stable": true, "transition_levels": [{"charges": "+2/+1", "above_valence_band_eV": 1.79, "below_conduction_band_eV": 0.19, "kind": "shallow donor"}, {"charges": "+1/0", "above_valence_band_eV": 1.93, "below_conduction_band_eV": 0.05, "kind": "shallow donor"}]}, "ground_state": {"method": "r²SCAN", "program": "our DFT code", "energy_above_hull_meV_per_atom": 42, "magnetic_order": "none"}, "notes_on_the_results": {"notes": ["VASP then ran HSE06 on two of the defect's structures and on the perfect cell, with the atoms held. Those are the states that were stable in r²SCAN or might become so, and the hybrid hasn't tested any other charge. The valence-band top is the perfect cell's highest level, moved by r²SCAN's step from its k-point to the true top, and the gap of 2.0 eV is HSE06's by our DFT code.", "As the Fermi level rises through the gap, the defect's charge goes from +2 to +1, then 0. (+2/+1) is shallow: no deeper state of its electron was found, and a hydrogen-like model with a calculated band mass of 0.31 free-electron masses binds it by roughly 0.19 eV. (+1/0) is shallow: no deeper state of its electron was found, and a hydrogen-like model with a calculated band mass of 0.31 free-electron masses binds it by roughly 0.047 eV. No negative state was found to be stable in the gap.", "Counting from the valence-band top, the study from r²SCAN's energies, in the same gap, has (+2/+1) shallow, about 0.19 eV from the conduction-band bottom by a hydrogen-like model; (+1/0) shallow, about 0.047 eV from the conduction-band bottom by a hydrogen-like model.", "At a charge of +2, it has 4 O at 1.78 Å, where Mg had 4 O at 1.95 Å.", "In HSE06 some of the charge is in a band at a charge of +1, so that state is left out.", "No run was made at a negative charge, since the search stops where PBEsol shows no level of the defect's own for more electrons, so such a state isn't ruled out.", "These further numbers aren't settled. A state at a charge of +1 isn't counted, since some of the charge is in a band. If it is counted, then by HSE06's own states, at +2 and +1, (+2/+1) lies 0.05 eV below the conduction-band bottom. The energy of so spread an electron depends on the cell. At its one k-point, the perfect crystal's lowest empty level lies 0.72 eV above the conduction-band bottom, and the electron gains up to 0.15 eV by exchange with itself."]}, "run_times": {"this_property": ["Our DFT code, r²SCAN single point (8 atoms, 75 k-points): 3 s on 4 vCPUs (AMD EPYC 9R05).", "Our DFT code, HSE06 single point with band energies (8 atoms, 128 k-points, bands at 1 k-point): 35 s on 16 vCPUs (Intel Xeon).", "Our DFT code, r²SCAN single point with band energies (8 atoms, 6×6×6 k-mesh, bands at 4 k-points): 6 s on 4 vCPUs (Intel Xeon 6975P-C).", "Our DFT code, r²SCAN DFPT Γ-point phonons, permittivity and Born charges with their ground state (8 atoms, 6×6×6 k-mesh, further k-points of its own for the field's response): 1.9 min on 4 vCPUs (AMD EPYC 9R45).", "pydefect, finite-size charge corrections, 8 runs: 2 to 3 s each on 4 vCPUs (AMD EPYC), summing to 18 s.", "Its runs, timed or not, include those on the perfect crystal, and the semilocal search for the defect's structures."]}}